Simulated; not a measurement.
{"formula": "IrGa3", "space_group": "Imm2", "property": "Bader charges", "method": {"name": "r²SCAN, with Bader's analysis of the density", "program": "our DFT code", "known_error": "In our tests on over 100 crystals, our DFT code's and VASP's mean charges of an element differed by 0.01 e in the median, and by about 0.3 e at most, in perchlorates, where our DFT code's match a calculation with all the electrons."}, "notes": ["Sites are numbered by element in the order of the structure's list, and are given only where an element's atoms differ by 0.05 e or more.", "A Bader charge is not an oxidation state: in a salt it's usually smaller, and in an alloy it also counts how the atoms share the space.", "Our own script averages the atoms' charges, and gives any maximum of the density on a bond between two like atoms of a non-metal or metalloid to those atoms.", "Electrons between the atoms, as in an electride, count as an atom's unless the density has a maximum there.", "The values leave out spin–orbit coupling."], "caution": "The crystal's structure or ground state is in some doubt; see the notes after the results.", "values": {"mean_charges_e": {"Ir": -1.1, "Ga": 0.37}, "charges_of_unlike_sites_e": {"Ga1": 0.25, "Ga2": 0.42}, "mean_basin_volumes_Å3": {"Ir": 20.7, "Ga": 14.5}}, "structure": {"cell": {"a": 3.036, "b": 7.087, "c": 5.971}, "sites": [["Ir", "2a", 0, 0, 0], ["Ga", "2b", 0, 0.5, 0.1613], ["Ga", "4d", 0, 0.3178, 0.7837]], "relaxed_in": "r²SCAN", "starting_structure": "a calculated one from the Alexandria database"}, "ground_state": {"method": "r²SCAN", "program": "our DFT code", "energy_above_hull_meV_per_atom": 80, "magnetic_order": "none"}, "notes_on_the_results": {"notes": ["The remaining notes are on the crystal's structure and ground state.", "Another structure of this formula, one built by analogy with a form of IrIn₃, in space group Pnma, lies 73 meV per atom below the crystal.", "Another structure of this formula, one from the Materials Project in space group P4_2/mnm, lies 49 meV per atom below the crystal."]}, "run_times": {"this_property": ["Our DFT code, r²SCAN single point with Bader charges (4 atoms, 3,456 k-points): 72 s on 4 vCPUs (Intel Xeon)."]}}